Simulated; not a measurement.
{"formula": "Mg14GaSn", "space_group": "Amm2", "property": "optical response and colour of a metal", "method": {"name": "r²SCAN", "program": "dft", "known_error": "In our tests on 21 metals, its reflectance near 633 nm missed the measured one by 4 percentage points in the median, but by 19 to 28 in copper, TiN and AuAl₂, and in an earlier test by 38 in VN."}, "notes": ["The spectrum is that of independent particles, without local fields or spin–orbit coupling. The free electrons' damping isn't calculated, but taken as 0.1 eV. The transitions between bands are smeared by 0.1 eV, and their lifetimes, which would smooth peaks and dips, are left out.", "A reflectance is a flat surface's at normal incidence, and the colour is that of its mirror reflection in daylight. They and ε are means over polarisations. The film is free-standing and has that mean ε, and the sunlight is AM1.5G. The sphere is far smaller than the wavelength, and a value for a range is a mean over photon energy.", "The lowest plasmon is taken as the first energy at which ε₁ rises through zero with an ε₂ under 2, or under 5 if that zero is sharp. The strongest peak of energy loss can lie far higher. Over 8 eV ε₁ often grazes zero, so the plasmon can be many eV wide, and another zero could have counted. Its energy hasn't been tested against measurement."], "caution": "The crystal's structure or ground state is in some doubt; see the notes after the results.", "structure": {"cell": {"a": 10.186, "b": 6.407, "c": 10.854}, "sites": [["Mg", "2a", 0, 0, 0], ["Mg", "2a", 0, 0, 0.4992], ["Mg", "4c", 0.2489, 0, 0.6701], ["Mg", "4c", 0.2529, 0, 0.1691], ["Mg", "4d", 0, 0.2493, 0.2515], ["Mg", "4e", 0.5, 0.2494, 0.7493], ["Mg", "8f", 0.2572, 0.2455, 0.9206], ["Ga", "2b", 0.5, 0, 0.0048], ["Sn", "2b", 0.5, 0, 0.5022]], "relaxed_in": "r²SCAN", "starting_structure": "a calculated one from the Alexandria database"}, "values": {"unscreened_plasma_energy_of_free_electrons_eV": 5.58, "least_unscreened_plasma_energy_over_polarisations_eV": 5.15, "polarisation_of_plasmon_and_onset": "along a", "lowest_plasmon_eV": 11.53, "interband_onset_eV": null, "reflectance_percent": {"450 nm": 88, "550 nm": 88, "633 nm": 87, "650 nm": 87}, "permittivity_at_633_nm": {"ε1": -32, "ε2": 14}, "interband_ε2": {"0.5 eV": 205, "0.75 eV": 146, "1 eV": 75, "1.25 eV": 45, "1.5 eV": 27, "2 eV": 13, "3 eV": 3.8, "5 eV": 0.76}, "plasmonic_quality_−ε1/ε2_at_633_nm": 2.2, "colour_CIELAB": {"L*": 95, "a*": 0, "b*": 0, "C*": 0}, "sunlight_absorbed_by_an_opaque_piece_percent": 12, "daylight_through_a_10_nm_film_percent": 20, "width_of_hyperbolic_range_eV": 0.0, "absorption_of_a_small_sphere_in_water_um2_per_um3": {"400 to 700 nm": 5.4, "700 to 1350 nm": 1.3}, "mean_interband_ε2_from_800_to_2500_nm": 92}, "ground_state": {"method": "r²SCAN", "program": "dft", "energy_above_hull_meV_per_atom": 57, "magnetic_order": "none"}, "notes_on_the_results": {"notes": ["The free electrons' plasma energy is 5.58 eV (5.8 along a, 5.2 along b and 5.7 along c). The plasmon is given for light polarised along a, where the crystal conducts best. With the transitions between bands, the lowest plasmon lies at 11.53 eV, where that polarisation's ε₁ rises through zero and ε₂, with the free electrons' part, is 0.07.", "For light polarised along a, the ε₂ of the transitions between bands is already over 1 at 0.3 eV, the lowest energy that is looked at, so no onset is given. But it falls under 1 higher up. Counting only energies below 5 eV, it stays there longest from 4.64 eV, and that stretch lasts up to 20 eV, as far as is looked. A clear window, in which it stays under 1 just above the plasmon, is looked for only where the plasmon lies under 5 eV.", "The absorption of a small sphere of it in water has no strong, clear peak between 0.5 and 5 eV, but rises to 231 μm² per μm³ by 5 eV. The sphere's plasmon needs ε₁ near −3.5 and a small ε₂.", "The remaining notes are on the crystal's structure and ground state.", "Another structure of this formula, one from the Materials Project in space group P-6m2, lies 11 meV per atom below the crystal."]}, "run_times": {"this_property": ["r²SCAN single point with independent-particle optics (16 atoms, 180 k-points, 189 bands, k·p interpolation between the k-points): 85 s on 16 vCPUs (Intel Xeon)."]}}